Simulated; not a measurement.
{"formula": "Pb4Te3S", "space_group": "P4/mmm", "property": "refractive index and optical absorption", "method": {"name": "r²SCAN+rVV10 by independent particles, moved to HSE06's gap, without excitons, local fields, phonons or spin–orbit coupling", "program": "dft", "known_error": "In our test on PbTe, whose gap spin–orbit coupling nearly closes, this method falsely made it a solar cell of 28% efficiency."}, "notes": ["If p, d or f levels of Pb and Te form a band edge, spin–orbit coupling mixes them, which can brighten a weak or forbidden transition, though not one that parity forbids.", "The onsets share the error of HSE06's gap. In our tests on 56 compounds of Tl, Pb or Bi, HSE06 without spin–orbit coupling missed the measured gap by 0.5 eV on average, and was usually too wide.", "The remaining notes are on the crystal's structure and ground state.", "Without spin–orbit coupling, the gap in r²SCAN+rVV10 of a compound of Pb, Bi or Po can be far wider than the real one, as it is in PbTe and Bi₂Te₃.", "With spin–orbit coupling a gap in r²SCAN+rVV10 is usually too narrow, so it needn't be nearer the real one than the gap without."], "caution": "Some of these results are doubtful; see the notes after them.", "values": {"refractive_index_at_long_wavelengths": 4.52, "electronic_permittivity": 20.4, "refractive_index_at_589_nm": 6.91, "refractive_index_at_589_nm_by_polarisation": {"across c": 6.91, "along c": 6.93}, "birefringence_at_long_wavelengths": 0.046, "birefringence_at_589_nm": 0.016, "abbe_number": null, "onset_of_direct_absorption_at_1_per_μm_eV": 1.09, "onset_above_band_gap_eV": 0.54, "onset_of_direct_absorption_at_10_per_μm_eV": 1.64, "direct_absorption_at_589_nm_per_μm": 50, "efficiency_of_an_ideal_solar_cell_0.5_μm_thick_by_direct_absorption_percent": 12.1}, "structure": {"cell": {"a": 4.513, "c": 12.705}, "sites": [["Pb", "1a", 0, 0, 0], ["Pb", "1b", 0, 0, 0.5], ["Pb", "2h", 0.5, 0.5, 0.2645], ["Te", "1c", 0.5, 0.5, 0], ["Te", "2g", 0, 0, 0.2515], ["S", "1d", 0.5, 0.5, 0.5]], "relaxed_in": "r²SCAN+rVV10", "starting_structure": "a calculated one from the Alexandria database"}, "ground_state": {"method": "r²SCAN+rVV10", "program": "dft", "energy_above_hull_meV_per_atom": 47, "magnetic_order": "none"}, "notes_on_the_results": {"notes": ["Spin–orbit coupling takes much of HSE06's gap, so this spectrum, which lacks it, may be far from the real one.", "Every transition is moved up by 0.17 eV, which makes the least direct gap 0.55 eV, as in HSE06. That is also its band gap.", "The transition across r²SCAN+rVV10's least direct gap, at X, is weak: its Kane energy 2|p|²/m is 0.07 eV, as a mean over polarisations (0.11 across c and 0.00 along c). The first transition at that point whose mean Kane energy is 1 eV or more lies 0.73 eV higher.", "Direct absorption that is under 1 per μm, but can still matter in a thick piece, begins at the least direct gap of 0.55 eV.", "The polarisations' onsets lie close together: their spread, from where one reaches 1 per μm to where all do, is 0.03 eV.", "Up to 8 eV, the mean ε₂, smoothed by 0.1 eV, has peaks of 52 at 2.5 eV and 4.6 at 6.9 eV.", "Light of 589 nm lies above the direct gap, so the index there is the real part of a complex one, which we haven't tested and which can change fast with the wavelength. The mean index doesn't rise from 656 nm to 486, where it is 6.48 and 5.36, so it has no Abbe number.", "Sunlight (AM1.5G) offers 65.0 mA/cm² above the band gap of 0.55 eV, of which a film 500 nm thick on a mirror, with no reflection at its front, absorbs 47.6. With only the radiative loss of a perfect absorber with that gap, a film's efficiency would be 12.1%.", "Spin–orbit coupling, which is left out, leaves little or no band gap, and may move the onsets too. A solar cell's efficiency could be far from this one."]}, "run_times": {"this_property": ["HSE06 single point with band energies (8 atoms, 72 k-points, bands at 4 k-points): 18 s on 16 vCPUs (AMD EPYC).", "r²SCAN+rVV10 single point with independent-particle optics (8 atoms, 128 k-points, 101 bands, k·p interpolation between the k-points): 1.7 min on 4 vCPUs (Intel Xeon).", "r²SCAN+rVV10 single point with independent-particle optics (8 atoms, 128 k-points, 1 k-point for the optics, 12 empty bands): 47 s on 4 vCPUs (Intel Xeon).", "Together these used 15 vCPU-minutes."]}}